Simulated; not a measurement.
{"formula": "In2Te3", "space_group": "Cc", "property": "surface energy and band edges", "of": {"face": "(1 1 0)", "terminations": ["half a plane of In, with Te at 0.83 Å beneath it as cut", "half a plane of In, with Te at 0.13 Å, Te at 1.06 Å, In at 1.18 Å and In at 2.31 Å beneath it as cut"]}, "method": {"name": "r²SCAN+rVV10 on a slab, with HSE06 for the band edges that are marked so", "program": "dft", "known_error": "We haven't tested such a face's values against measurement."}, "notes": ["The cut leaves half of one plane on each side, and a face that ends in a whole plane can have very different values.", "The cut breaks 5.2 In–Te (2.73 to 2.86 Å) bonds per nm², for the two new faces together.", "The slab's two sides differ, so its energy and stress are their means, and any pair of numbers is in the order of the terminations.", "The slab is bare and stoichiometric. A learned potential (PET-OMat) chose its cut and starting positions, from which r²SCAN+rVV10 relaxed it, with its middle held. A reconstruction may have been missed.", "The remaining notes are on the crystal's structure and ground state.", "Without spin–orbit coupling, a narrow gap in r²SCAN+rVV10 of a compound of Sb, Te, Hg or Tl can be too wide as well as too narrow.", "With spin–orbit coupling a gap in r²SCAN+rVV10 is usually too narrow, so it needn't be nearer the real one than the gap without."], "caution": "Some of these results are doubtful; see the notes after them.", "structure": {"cell": {"a": 13.137, "b": 7.614, "c": 8.373, "beta": 120.33}, "sites": [["In", "4a", 0, 0.0663, 0], ["In", "4a", 0.1612, 0.4068, 0.4978], ["Te", "4a", 0.0127, 0.4236, 0.1094], ["Te", "4a", 0.2194, 0.0806, 0.6531], ["Te", "4a", 0.3605, 0.3752, 0.1109]], "relaxed_in": "r²SCAN+rVV10", "starting_structure": "a calculated one from the Open Quantum Materials Database", "slab": {"atoms": 60, "thickness_A": 19.0, "surface_cell": {"a": 8.37, "b": 13.77, "gamma": 82.7}}}, "values": {"mean_surface_energy_J_per_m2": 0.41, "ionisation_energy_eV": null, "electron_affinity_eV": null, "mean_tensile_surface_stress_averaged_over_directions_N_per_m": 0.1, "outer_atoms_move_out_from_slab_middle_A": [{"In": -1.37}, {"In": -0.49}]}, "ground_state": {"method": "r²SCAN+rVV10", "program": "dft", "energy_above_hull_meV_per_atom": 7, "magnetic_order": "none"}, "notes_on_the_results": {"notes": ["Once relaxed, the slab seems to have an electric field inside, which tilts its levels from one face to the other. So its levels are unreliable, and aren't given as values.", "Relaxing forms new Te–Te bonds of 2.74 Å.", "It moves In atoms by up to 2.3 Å, so the values are of a face that has rearranged, and may no longer end as it was cut.", "The values leave out spin–orbit coupling, which takes the crystal's gap from 0.87 to 0.72 eV, and can move both band edges.", "Another cut of this face gives 0.48 J/m², as the mean of its two sides.", "The remaining notes are on the crystal's structure and ground state.", "The crystal lies 7 meV per atom above another structure of this formula, one from our own calculations in space group Cc too but with its atoms arranged differently."]}, "run_times": {"this_property": ["The learned potential PET-OMat, first guess at the structure, which DFT may not use (10 atoms): 9 s on 4 vCPUs (AMD EPYC).", "The learned potential PET-OMat, screening and relaxations of candidate slabs, 4 runs (at most 128 atoms): from 66 s (1 face) to 6.3 min (14 faces) on 16 vCPUs (AMD EPYC), summing to 10 min.", "r²SCAN+rVV10 single point, 33 runs: from 14 s (10 atoms, 120 k-points) to 8.5 min (100 atoms, 16 k-points, cell with vacuum) on 16 vCPUs (AMD EPYC), summing to 56 min.", "r²SCAN+rVV10 single point, 2 runs (10 atoms): 23 s (80 k-points) and 42 s (96 k-points) on 4 vCPUs (AMD EPYC).", "r²SCAN+rVV10 relaxation in a fixed cell, 12 runs (cell with vacuum): from 30 s (20 atoms, 9 k-points, 6 steps) to 8.9 min (100 atoms, 4 k-points, 11 steps) on 16 vCPUs (AMD EPYC), summing to 25 min.", "r²SCAN+rVV10 single point with band energies, 5 runs (cell with vacuum): from 2.4 min (30 atoms, 56 k-points, bands at 20 k-points) to 9.1 min (100 atoms, 6 k-points, bands at 14 k-points) on 16 vCPUs (AMD EPYC), summing to 21 min.", "r²SCAN+rVV10 single point with band energies, 2 runs (10 atoms, bands at 1 k-point): 15 s (48 k-points) and 21 s (60 k-points) on 4 vCPUs (AMD EPYC).", "HSE06 single point with band energies (10 atoms, 48 k-points, bands at 1 k-point): 32 s on 16 vCPUs (AMD EPYC).", "HSE06 single point, 3 runs (cell with vacuum): from 76 s (20 atoms, 9 k-points) to 2.4 min (40 atoms, 4 k-points) on 16 vCPUs (AMD EPYC), summing to 5.0 min.", "Together these used 31 vCPU-hours.", "These runs were for 6 cuts of its faces together."]}}